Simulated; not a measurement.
{"material": "amorphous Al₆₆Sc₃₄ oxide", "family": "amorphous high-κ oxides", "design": {"base": "Al", "second": "Sc", "second_percent": 34, "third": null, "third_percent": 0, "fourth": null, "fourth_percent": 0, "nitrogen": 0}, "nominal_atomic_percent": {"Al": 26.4, "O": 60.0, "Sc": 13.6}, "method": "One cell of this glass, which learned potentials quenched from the melt and DFT then relaxed. One cell's values scatter about the glass's. Springs kept the hot anions from pairing. So fast a quench leaves more disorder than a real glass has, and the composition may really crystallise or unmix. VASP then calculated the cells in r²SCAN+rVV10 at one k-point, without spin. A cell counts as relaxed if no force is over 0.15 eV/Å. A learned potential proposes how the ions follow a strain or a field, and directions in which it slides are pinned. That can leave one cell's modulus a fifth too high. The moduli are Voigt's averages, an upper bound. Neighbours are counted within 1.32 times the cation's usual distance to its three nearest anions, and their means are over the cations. The mean bond length averages each kind of bond's median. The formation energy is from the elements' crystals and molecules, whose runs had their own cutoff and k-meshes, with no correction. The electrons' responses are plain r²SCAN's. The spectrum is of independent electrons on a finer mesh, with the empty bands raised by HSE06's shift. Tauc's line is fitted where α is 30,000 to 200,000 per cm, and no gap is given where it ends well below the cells' lowest transitions. The index is at 633 nm, from ε∞ in a finite field, with that spectrum's dispersion.", "check_against_measurements": {"summary": "Against measurements on dense films and bulk glasses of oxides and oxynitrides, this method's mean error, and its root-mean-square error in a change, were: density 1% low and 5% (45 cases); Young's modulus 18% low and 21% (29 cases); index 1% high and 3% (34 cases); dielectric constant κ 3% low and 37% (76 cases); Tauc gap 13% low and 23% (31 cases, and 1 with no value). Over amorphous materials of all sorts, they were 1% high and 2% for 50 bond lengths, and 1% high and 13% for 53 coordination numbers. No formation energy or thermal conductivity was compared.", "properties": {"density": {"bar": "met", "least_change_taken_as_resolved": "12%"}, "Young's modulus": {"bar": "missed, with an error in a change of 21% (23% among films), against a bar of 11% and 64% for predicting no change", "least_change_taken_as_resolved": "26%"}, "refractive index": {"bar": "missed, with an error in a change of 4.1% among films, against a bar of 3.5% and 19% for predicting no change", "least_change_taken_as_resolved": "7%"}, "dielectric constant κ": {"bar": "missed, with an error in a change of 37% (45% among films), against a bar of 15% and 90% for predicting no change", "least_change_taken_as_resolved": "57%"}, "Tauc gap": {"bar": "missed, with an error in a change of 23%, against a bar of 9% and 39% for predicting no change", "least_change_taken_as_resolved": "26%"}, "mean bond length": {"bar": "missed, with an error in a change of 2.7% among films, against a bar of 2% and 22% for predicting no change", "least_change_taken_as_resolved": "4%"}, "mean coordination number": {"bar": "missed, with an error in a change of 13% (15% among films), against a bar of 10% and 69% for predicting no change", "least_change_taken_as_resolved": "17%"}}}, "atoms_in_the_cell": {"Al": 26, "O": 60, "Sc": 14}, "density_g_per_cm3": 3.406, "youngs_modulus_gpa": 128.294, "mean_coordination": 5.0, "mean_bond_length_angstrom": 1.926, "formation_energy_ev_per_atom": -3.441, "bulk_modulus_gpa": 100.879, "shear_modulus_gpa": 49.802, "failures": [], "structure_from_the_learned_potential": {"cubic_cell_side_angstrom": 10.375, "positions_angstrom": {"Al": [[8.665, 2.485, 0.655], [1.803, 4.255, 2.382], [5.423, 2.312, 1.212], [10.29, 6.269, 2.697], [7.399, 7.343, 7.748], [5.035, 9.514, 7.532], [3.345, 6.259, 8.314], [4.96, 6.411, 5.934], [5.524, 1.316, 4.911], [7.833, 2.751, 6.683], [10.133, 0.649, 5.924], [10.103, 7.804, 7.009], [5.067, 1.776, 7.879], [7.477, 5.177, 1.786], [9.618, 0.656, 2.952], [4.649, 3.91, 3.762], [2.032, 2.723, 7.089], [5.446, 8.703, 4.344], [9.768, 4.592, 7.582], [8.745, 8.479, 4.687], [4.451, 6.338, 2.524], [3.744, 3.829, 9.495], [1.869, 6.685, 0.571], [7.558, 2.929, 3.446], [0.896, 4.222, 9.901], [0.095, 9.481, 0.422]], "O": [[4.874, 8.262, 5.954], [0.86, 7.959, 10.127], [2.887, 9.683, 0.969], [0.86, 5.092, 3.628], [4.713, 5.292, 9.015], [6.487, 6.067, 6.732], [8.406, 1.163, 9.891], [0.931, 5.199, 1.136], [6.974, 7.897, 4.053], [3.583, 6.752, 1.006], [5.26, 3.113, 10.06], [1.612, 2.555, 2.611], [3.928, 1.562, 1.682], [5.12, 5.567, 4.351], [7.62, 3.895, 0.607], [3.857, 7.807, 8.927], [4.319, 8.074, 3.117], [6.351, 0.847, 1.137], [0.762, 3.409, 8.092], [3.495, 4.726, 2.692], [3.409, 5.94, 6.614], [8.785, 8.951, 0.547], [8.604, 2.004, 2.368], [8.518, 3.437, 8.331], [9.015, 8.028, 8.382], [6.238, 3.002, 7.464], [8.716, 4.221, 6.068], [0.47, 0.076, 1.855], [1.351, 8.289, 7.533], [6.35, 8.612, 8.339], [2.409, 3.246, 0.081], [7.971, 4.626, 3.391], [1.985, 3.61, 5.598], [10.297, 1.363, 4.373], [2.178, 5.528, 9.363], [4.208, 2.466, 4.632], [9.965, 5.324, 9.221], [6.091, 8.693, 0.866], [5.508, 10.351, 3.779], [7.247, 6.32, 9.343], [10.103, 9.262, 5.736], [2.077, 7.623, 4.745], [1.338, 1.141, 6.587], [9.385, 6.982, 4.019], [5.932, 3.226, 2.683], [2.481, 10.296, 4.232], [3.534, 2.726, 8.016], [8.764, 6.412, 1.583], [8.904, 1.305, 6.94], [0.125, 6.03, 6.672], [0.843, 0.258, 9.604], [5.333, 0.427, 8.966], [8.351, 7.589, 6.191], [5.404, 0.627, 6.494], [6.03, 6.14, 1.681], [3.318, 9.943, 7.518], [7.092, 2.231, 4.972], [1.067, 7.465, 2.118], [10.299, 2.794, 0.146], [8.644, 9.637, 3.345]], "Sc": [[5.357, 7.1, 10.141], [2.229, 9.238, 5.994], [2.33, 9.191, 9.068], [2.281, 8.718, 2.998], [2.029, 1.376, 0.992], [6.989, 10.11, 9.928], [7.674, 8.22, 2.09], [1.642, 5.712, 5.399], [6.733, 4.281, 9.041], [9.932, 1.706, 8.74], [7.975, 5.811, 5.117], [4.739, 10.074, 1.774], [2.021, 1.888, 4.409], [9.255, 6.942, 9.974]]}}, "structure_relaxed_by_dft": {"cubic_cell_side_angstrom": 10.375, "positions_angstrom": {"Al": [[8.64, 2.507, 0.674], [1.808, 4.245, 2.335], [5.408, 2.341, 1.235], [10.306, 6.305, 2.679], [7.396, 7.35, 7.744], [5.029, 9.499, 7.508], [3.367, 6.269, 8.291], [5.032, 6.376, 5.93], [5.511, 1.312, 4.927], [7.819, 2.701, 6.72], [10.125, 0.659, 5.939], [10.07, 7.809, 6.98], [5.035, 1.771, 7.907], [7.469, 5.194, 1.837], [9.622, 0.694, 2.953], [4.628, 3.904, 3.771], [2.029, 2.726, 7.092], [5.466, 8.692, 4.334], [9.766, 4.542, 7.582], [8.726, 8.506, 4.659], [4.451, 6.328, 2.551], [3.708, 3.882, 9.507], [1.882, 6.7, 0.555], [7.559, 2.946, 3.498], [0.893, 4.217, 9.894], [0.139, 9.444, 0.452]], "O": [[4.964, 8.222, 5.956], [0.888, 7.944, 10.073], [2.876, 9.678, 0.999], [0.886, 5.118, 3.593], [4.742, 5.318, 9.0], [6.572, 6.007, 6.727], [8.386, 1.178, 9.913], [0.934, 5.231, 1.112], [7.002, 7.927, 3.998], [3.575, 6.754, 1.03], [5.225, 3.153, 10.091], [1.575, 2.557, 2.621], [3.918, 1.571, 1.706], [5.058, 5.577, 4.326], [7.612, 3.927, 0.632], [3.838, 7.809, 8.954], [4.332, 8.078, 3.112], [6.334, 0.871, 1.132], [0.758, 3.386, 8.106], [3.495, 4.696, 2.664], [3.447, 5.952, 6.595], [8.818, 8.937, 0.532], [8.596, 2.039, 2.39], [8.5, 3.443, 8.357], [9.015, 7.996, 8.377], [6.23, 2.972, 7.503], [8.803, 4.068, 6.054], [0.463, 0.105, 1.848], [1.349, 8.194, 7.488], [6.344, 8.619, 8.335], [2.396, 3.255, 0.127], [7.96, 4.654, 3.454], [1.973, 3.63, 5.608], [10.283, 1.381, 4.393], [2.24, 5.462, 9.341], [4.195, 2.461, 4.649], [10.004, 5.338, 9.178], [6.092, 8.718, 0.854], [5.492, 10.353, 3.795], [7.245, 6.34, 9.362], [10.13, 9.27, 5.727], [2.082, 7.6, 4.7], [1.341, 1.145, 6.582], [9.453, 7.02, 4.036], [5.936, 3.23, 2.715], [2.452, 10.293, 4.204], [3.515, 2.74, 8.038], [8.766, 6.411, 1.608], [8.89, 1.256, 6.99], [10.35, 6.008, 6.567], [0.846, 0.241, 9.612], [5.26, 0.404, 8.985], [8.317, 7.664, 6.176], [5.396, 0.626, 6.514], [6.023, 6.153, 1.681], [3.298, 9.879, 7.44], [7.083, 2.21, 5.006], [1.027, 7.531, 2.061], [10.277, 2.812, 0.154], [8.66, 9.661, 3.323]], "Sc": [[5.354, 7.105, 10.164], [2.166, 9.21, 5.939], [2.311, 9.185, 9.012], [2.3, 8.727, 2.955], [2.026, 1.378, 1.009], [6.961, 10.13, 9.918], [7.679, 8.243, 2.062], [1.648, 5.715, 5.377], [6.717, 4.295, 9.057], [9.926, 1.688, 8.777], [8.241, 5.773, 5.199], [4.741, 10.09, 1.782], [2.007, 1.888, 4.411], [9.25, 6.925, 9.974]]}}, "run_times": ["melt and quench on the learned potential PET-MAD-S 1.6 (with VASP's single points, to correct its pressure), 6 runs (100 atoms): 3,827 to 7,983 s each on 4 vCPUs (AMD EPYC, Intel Xeon).", "r²SCAN+rVV10 relaxation in VASP, 6 runs (100 atoms): 215 to 1,159 s each on 16 vCPUs (AMD EPYC, Intel Xeon).", "r²SCAN response to a field in VASP, 4 runs (100 atoms): 725 to 1,740 s each on 16 vCPUs (AMD EPYC, Intel Xeon).", "r²SCAN+rVV10 force constants in VASP, 4 runs (100 atoms): 479 to 992 s each on 16 vCPUs (AMD EPYC, Intel Xeon).", "r²SCAN+rVV10 elastic constants in VASP, 6 runs (100 atoms): 694 to 1,860 s each on 16 vCPUs (AMD EPYC, Intel Xeon).", "HSE06 levels in VASP, 4 runs (100 atoms): 149 to 238 s each on 16 vCPUs (AMD EPYC, Intel Xeon).", "r²SCAN optical spectrum in VASP, 4 runs (100 atoms): 505 to 707 s each on 16 vCPUs (AMD EPYC, Intel Xeon)."]}